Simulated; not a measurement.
{"formula": "ScPdSb", "space_group": "F-43m", "property": "point defect", "of": {"defect": "Sb vacancy"}, "method": {"name": "r²SCAN supercell at one k-point, searched from several starting structures in PBEsol, corrected for its size, and set against HSE06's band edges", "program": "VASP 6.6.1, with our DFT code for the band edges and the permittivity, and pydefect 0.10.1 for the correction", "known_error": "This sort of defect wasn't checked systematically, but donors' levels deeper than 0.1 eV were 0.4 eV from measured ones on average, and anion vacancies' 0.6 eV; formation energies were 0.5 eV off for Schottky and Frenkel pairs, nearly all in halides, and a like calculation of neutral oxygen vacancies was 0.8 eV off."}, "notes": ["This method has missed carriers that trap themselves on low-spin Co in its oxides, so it may miss one on Pd here, and a level near a band edge may in truth be deeper."], "caution": "Some of these results are doubtful; see the notes after them.", "values": {"host_band_gap_eV": 0.47, "stable_charges": [1, 0], "further_charges_may_be_stable": true, "transition_levels": [{"charges": "+1/0", "above_valence_band_eV": 0.11, "below_conduction_band_eV": 0.36}], "formation_energy_with_fermi_level_at_valence_band_top_eV": {"+1": 2.92, "0": 3.02, "-3": 4.62}, "formation_energy_with_fermi_level_in_mid_gap_eV": 3.02, "growth_for_these_energies": {"favours_the_defect": "most", "chemical_potentials_from_elements_at_0_K_eV": {"Sb": -1.61}, "in_equilibrium_with": ["solid ScPd from the Materials Project"]}, "opposite_growth": {"chemical_potentials_from_elements_at_0_K_eV": {"Sb": 0.0}, "in_equilibrium_with": ["elemental Sb"], "adds_to_formation_energy_eV": 1.61}, "unpaired_electrons": {"+1": 0, "0": 1}}, "structure": {"cell": {"a": 6.342}, "sites": [["Sc", "4a", 0, 0, 0], ["Pd", "4c", 0.25, 0.25, 0.25], ["Sb", "4b", 0.5, 0.5, 0.5]], "relaxed_in": "r²SCAN", "starting_structure": "a calculated one from the Materials Project"}, "ground_state": {"method": "r²SCAN", "program": "our DFT code", "energy_above_hull_meV_per_atom": 0, "magnetic_order": "none"}, "notes_on_the_results": {"notes": ["Charges from +3 to −3 were calculated, in a supercell of 48 atoms whose images lie 11.0 Å apart. There, at one mean-value k-point, away from Γ, VASP relaxed 17 defect structures with PBEsol, and then, with r²SCAN, the best at each charge that the defect held. A relaxation stops, often at its first step in the second functional, once it is predicted to gain under 4 meV more in the first or 8 meV in the second, and that gain is counted. One that runs out of steps may have up to 50 meV left. The size correction (after Kumagai and Oba) uses a static permittivity of 19.4.", "Aligned by the mean electrostatic potential, HSE06's valence-band top lies 0.02 eV below r²SCAN's, and its conduction-band bottom 0.10 eV above r²SCAN's, whose gap is 0.34 eV with the supercell's settings. These values leave out spin–orbit coupling, which narrows the ground state's gap by 0.06 eV. Unless it is said below, a deep level stays put while those edges move, so its depth changes by that edge's shift.", "No negative state was found to be stable in the gap (though the crossing (0/−3) lies only 0.07 eV inside the conduction band).", "At a charge of +1, its 4 nearest Pd (at first 2.75 Å away) move about 0.05 Å outwards, and its 6 nearest Sc (at first 3.17 Å away) move about 0.05 Å outwards. At a charge of 0, with one unpaired electron and 69% of the atoms' spin on six Sc, its 4 nearest Pd (at first 2.75 Å away) move about 0.05 Å outwards, and its 6 nearest Sc (at first 3.17 Å away) move by under 0.05 Å on average.", "These further numbers aren't settled. A state at a charge of −1 isn't counted, since a carrier is too loosely held for this method to be trusted on its energy. If it is counted, then by r²SCAN's own states, at +1, 0, −1, −2 and −3, (0/−1) lies 0.13 eV below the conduction-band bottom. A carrier in a wide orbital is counted from its band edge there, and moves with it from r²SCAN to HSE06. The energy of so spread an electron depends on the cell. At its one k-point, the perfect crystal's lowest empty level lies 0.03 eV above the conduction-band bottom.", "At a charge of −3, where it isn't stable, the last carriers may be the band's own, which only so small a cell holds near the defect. The size correction reaches 1.5 eV, so the energy at a charge of −3 is less sure. The level (+1/0) lies so near the valence-band top that the charge +1 may not be stable.", "The remaining notes are on the crystal's structure and ground state.", "Without spin–orbit coupling, a narrow gap in r²SCAN of a compound of Sb, Te, Hg or Tl can be too wide as well as too narrow."]}, "run_times": {"this_property": ["Our DFT code, r²SCAN single point (3 atoms, 5×5×5 k-mesh): 5 s on 4 vCPUs (AMD EPYC).", "Our DFT code, HSE06 single point with band energies (3 atoms, 6×6×6 k-mesh, bands at 1 k-point): 17 s on 16 vCPUs (AMD EPYC).", "Our DFT code, r²SCAN single point with band energies (3 atoms, 7×7×7 k-mesh, bands at 4 k-points): 6 s on 4 vCPUs (AMD EPYC).", "Our DFT code, r²SCAN DFPT Γ-point phonons, permittivity and Born charges with their ground state (3 atoms, 7×7×7 k-mesh, further k-points of its own for the field's response): 25 s on 4 vCPUs (AMD EPYC).", "pydefect, finite-size charge corrections, 20 runs: 2 to 3 s each on 4 vCPUs, summing to 44 s.", "Its runs, timed or not, include those on the perfect crystal, and any on an element, but not those behind its hull of competing phases."]}}